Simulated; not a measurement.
{"property": "formation energy and charge levels of a defect in a 2D semiconductor or insulator", "host": "monolayer ZrS₂ (1T)", "formula": "ZrS2", "defect": "the atoms of O₂ on a site of S", "symbol": "O₂_S", "series": ["Groups on a site of S, in monolayer ZrS₂, with what is put in changing", "Monolayers with O₂ on the site of an anion, with the host changing"], "method": "Plane-wave PAW DFT in our DFT code, on a free-standing monolayer that repeats only in its plane, with no symmetry and no vibrations. r²SCAN+rVV10 made 93 rough relaxations in a cell of 36 sites at one k-point, from different sites, remade bonds, random moves and net spins, and from the lowest neutral shapes among 120 relaxations in the learned potential PET-MAD and in another. r²SCAN+rVV10 relaxed the lowest few at each charge in the main cell of 108 sites at Γ, and HSE06, which has no dispersion here, relaxed the lowest few of those, and each charge's shape at the next. r²SCAN+rVV10 also tried HSE06's lowest. rev-vdW-DF2 relaxed only r²SCAN+rVV10's lowest, or failing that HSE06's. Each of these three functionals has its own lattice, which is held. Forces were brought under 0.025 eV/Å. The charges from −2 to +2 were tried. The screened hybrid is a single point on HSE06's structure. It is r²SCAN with a share of exact exchange that follows the sheet's calculated screening, from 9% at short range to 100% at long range. Spin–orbit coupling is only in the values that name it, which are single points with any moment along the normal. Each listed charge's lowest state in the main cell was tested by our DFT code's search for lower electronic states. A charged cell is corrected to a lone defect by our own form of the dielectric-slab correction (after Komsa and others, Phys. Rev. X 4, 031044), with r²SCAN+rVV10's static polarisabilities and the far atoms' potentials.", "lab_check_and_known_error": "This kind missed its lab check for levels, sites and ionisation energies, and passed it for the type of doping. The levels were measured by tunnelling in Mo and W dichalcogenides on substrates, while these sheets are free, and are themselves uncertain by 0.1 to 0.35 eV. With spin–orbit shifts added, HSE06's one-electron levels missed 21 measured depths by 0.30 eV on average (14% of the gap, against a mark of 10%), mostly by being shallower, and ordered 87% of clearly different pairs rightly. Its charge transition levels missed 12 by 0.29 eV (15%), the screened hybrid's by 0.27 (14%), and both ordered only 55% rightly. HSE06 had the measured type of doping in 24 of 26 cases, and the site, shape or spin in 10 of 14, some of them measured on thicker crystals, and two hosts' ionisation energies missed by 3% on average. Before doubtful measurements were set aside those were 25 of 29, 10 of 15 and, for three hosts, 6%. No formation energy was checked against a measurement. In r²SCAN+rVV10, and mostly in Mo and W dichalcogenides, a cell about twice as large moved formation energies and levels by 0.02 eV on average (under 1% of the mean energy or gap), though a shallow carrier's can move by 0.2. In that functional VASP repeated 49 formation energies to 0.02 eV on average (0.7% of their mean size), and 99 levels to under 0.01 eV (0.3% of the gap). In 59 cases from across this kind, a search with three times the starts found an HSE06 state that was over 0.1 eV lower (4% of a typical gap) at 10 of 195 charges, by up to 0.85 eV, though at none in a Mo or W dichalcogenide.", "definitions": "A defect counts as named while its guests stay near their sites and no other atom leaves its own by most of a bond. Other defects of the same atoms, such as swaps, weren't searched in full. Charge transition levels are thermodynamic, between the lowest shapes and spins found at each charge, and include the weakly screened energy of charging a sheet in vacuum. Of the band gaps, only the screened hybrid's and G₀W₀'s have that energy too, so a level just beyond another method's edge (a negative depth) can be inside a free sheet's gap. The screened hybrid's depths can be a few tenths of an eV too large, as its gap is mostly wider than G₀W₀'s and lacks spin–orbit coupling. A substrate or a dielectric would narrow the gap, and make donors and acceptors shallower. A carrier spreads over the cell if its mean weight on the outer half of the atoms is over 60% of that on all. A charge that is only such a carrier isn't counted, and a method that doesn't hold a charge has no value for its levels. A defect that is positive at mid-gap acts as a donor, and one that is negative as an acceptor, while a neutral one may still be a deep trap. There two charges are given where a level lies within 0.1 eV, and a neutral defect's spread carrier counts as given up. The screening length is 2π times the in-plane polarisability. One-electron levels are Kohn–Sham eigenvalues above that method's valence band, aligned by the far atoms with no charge correction. They're among the ten bands on either side of the last filled one, less those that spread over the cell. Without spin or spin–orbit coupling each holds two electrons. HSE06's solid reservoirs have r²SCAN+rVV10's cells, which are scaled to its own minimum unless they hold layers, chains or molecules. In a limit that is rich in one of the host's elements, the monolayer sets the other's, and no further compound is considered. A method in which the monolayer is unstable against its elements has no such limits. Heights count from the bent sheet, and nearest atoms are in Å from the defect's middle, with z along the normal. Moments are Hirshfeld's. A small v is a vacancy.", "notes": ["In HSE06 and r²SCAN+rVV10 neutral O₂_S is metastable, since the same atoms are lower as another defect, which is described at the end. No barrier between them was calculated, and no other neutral value is of that form.", "In HSE06 the level to the charge -1 lies well inside the conduction band, and isn't listed.", "In HSE06 and the screened hybrid the charge +2 is stable over less than 0.15 eV, which is within the method's error."], "host_values": {"lattice_constants_Å": {"HSE06": [3.678], "r²SCAN+rVV10": [3.678], "rev-vdW-DF2": [3.664]}, "bonds_in_HSE06_Å": {"Zr–S": [2.56]}, "band_gap_eV": {"HSE06": 2.05, "screened hybrid": 2.86, "r²SCAN+rVV10": 1.54, "rev-vdW-DF2": 1.14, "r²SCAN+rVV10 with spin–orbit coupling": 1.49, "G₀W₀ from r²SCAN, on HSE06's structure": 2.77}, "valence_band_from_the_vacuum_eV": {"HSE06": -7.11, "screened hybrid": -7.51, "r²SCAN+rVV10": -6.8, "rev-vdW-DF2": -6.59, "r²SCAN+rVV10 with spin–orbit coupling": -6.76}, "static_screening_length_in_r²SCAN+rVV10_Å": 122.3, "carriers_trapped_by_the_perfect_sheet": {"about": "In the same cells and methods, the sheet with no defect was searched for a pair of holes or of electrons that traps itself, from joined atoms and broken bonds, and in HSE06 for a single carrier, from a few distortions. A positive depth means that they are lower trapped than in the band, and a negative one that the state is metastable. No barrier to trapping was calculated, and none of this was checked against a measurement.", "states": [{"carriers": "two holes", "structure_in_HSE06": "Of the host's atoms, these have drawn together: S–S from 3.68 to 2.08 Å. Of the host's atoms, these have drawn apart: S–Zr from 2.56 to 3.67 Å (×2). The sheet bends by 0.3 Å across the cell.", "transition": "(+2/0)", "above_the_valence_band_eV": {"HSE06": -0.04, "screened hybrid": 0.24, "r²SCAN+rVV10": -0.44}}]}, "formation_energy_eV_per_formula_unit": {"HSE06": -5.29, "r²SCAN+rVV10": -5.19, "rev-vdW-DF2": -4.7}}, "formation_energy_when_neutral_eV": {"caution": "Some of these results are doubtful; see the notes after them.", "from O₂ gas and α-S": {"HSE06": -3.39, "r²SCAN+rVV10": -3.79, "rev-vdW-DF2": -3.94}, "on the two limits": "They are lower bounds, since a guest's own compounds with the host's elements may form first, which can raise them by several eV.", "Zr-rich, with O from O₂ gas": {"HSE06": -6.04, "r²SCAN+rVV10": -6.39, "rev-vdW-DF2": -6.29}, "S-rich, with O from O₂ gas": {"HSE06": -3.39, "r²SCAN+rVV10": -3.79, "rev-vdW-DF2": -3.94}, "notes_on_the_results": {"caution": ["At the charge 0 the same atoms were 0.4 eV lower as another defect, in HSE06, which isn't counted."]}}, "charge_with_the_Fermi_level_at_mid_gap": {"HSE06": "0", "screened hybrid": "0", "r²SCAN+rVV10": "0", "rev-vdW-DF2": "0"}, "charges_stable_within_the_gap": {"HSE06": [2, 0], "screened hybrid": [2, 0, -2]}, "charge_transition_levels": [{"transition": "(+2/+1)", "caution": "Some of these results are doubtful; see the notes after them.", "from_the_vacuum_eV": {"HSE06": -6.71, "screened hybrid": -6.88, "r²SCAN+rVV10": -6.88, "r²SCAN+rVV10 with spin–orbit coupling": -6.88}, "above_the_valence_band_eV": {"HSE06": 0.39, "screened hybrid": 0.63, "r²SCAN+rVV10": -0.08, "r²SCAN+rVV10 with spin–orbit coupling": -0.12}, "below_the_conduction_band_eV": {"HSE06": 1.66, "screened hybrid": 2.23, "r²SCAN+rVV10": 1.61, "r²SCAN+rVV10 with spin–orbit coupling": 1.61}, "notes_on_the_results": {"caution": ["At the charge +1 the carrier is lower when spread over the cell in r²SCAN+rVV10, where a higher state that holds it is counted. At the charge +2 the same atoms were 1.3 eV lower as another defect, in r²SCAN+rVV10's rough search, which isn't counted. At the charge +1 the same atoms were 1.0 eV lower as another defect, in r²SCAN+rVV10's rough search, which isn't counted. In HSE06 the charge +1 is never the lowest (negative U)."]}}, {"transition": "(+1/0)", "caution": "Some of these results are doubtful; see the notes after them.", "from_the_vacuum_eV": {"HSE06": -7.28, "screened hybrid": -7.33, "r²SCAN+rVV10": -7.27, "r²SCAN+rVV10 with spin–orbit coupling": -7.27}, "above_the_valence_band_eV": {"HSE06": -0.17, "screened hybrid": 0.18, "r²SCAN+rVV10": -0.47, "r²SCAN+rVV10 with spin–orbit coupling": -0.51}, "below_the_conduction_band_eV": {"HSE06": 2.23, "screened hybrid": 2.68, "r²SCAN+rVV10": 2.01, "r²SCAN+rVV10 with spin–orbit coupling": 2.01}, "notes_on_the_results": {"caution": ["In HSE06 and the screened hybrid the perfect sheet's own level for trapped holes is deeper than this one or within 0.2 eV of it, so in this step the defect holds them little better, if at all. At the charge +1 the carrier is lower when spread over the cell in r²SCAN+rVV10, where a higher state that holds it is counted. At the charge +1 the same atoms were 1.0 eV lower as another defect, in r²SCAN+rVV10's rough search, which isn't counted. At the charge 0 the same atoms were 0.4 eV lower as another defect, in HSE06, which isn't counted. In HSE06 the charge +1 is never the lowest (negative U)."]}}, {"transition": "(0/-2)", "caution": "Some of these results are doubtful; see the notes after them.", "from_the_vacuum_eV": {"HSE06": -4.9, "screened hybrid": -4.96, "r²SCAN+rVV10": -4.94, "rev-vdW-DF2": -5.0, "r²SCAN+rVV10 with spin–orbit coupling": -4.94}, "above_the_valence_band_eV": {"HSE06": 2.21, "screened hybrid": 2.55, "r²SCAN+rVV10": 1.86, "rev-vdW-DF2": 1.59, "r²SCAN+rVV10 with spin–orbit coupling": 1.82}, "below_the_conduction_band_eV": {"HSE06": -0.15, "screened hybrid": 0.31, "r²SCAN+rVV10": -0.32, "rev-vdW-DF2": -0.45, "r²SCAN+rVV10 with spin–orbit coupling": -0.32}, "notes_on_the_results": {"caution": ["At the charge 0 the same atoms were 0.4 eV lower as another defect, in HSE06, which isn't counted. In the screened hybrid the two carriers come together (negative U), as no stable state was found at the charge -1."]}}, {"transition": "(+2/0)", "caution": "Some of these results are doubtful; see the notes after them.", "from_the_vacuum_eV": {"HSE06": -7.0, "screened hybrid": -7.11, "r²SCAN+rVV10": -7.08, "rev-vdW-DF2": -7.04, "r²SCAN+rVV10 with spin–orbit coupling": -7.07}, "above_the_valence_band_eV": {"HSE06": 0.11, "screened hybrid": 0.4, "r²SCAN+rVV10": -0.28, "rev-vdW-DF2": -0.45, "r²SCAN+rVV10 with spin–orbit coupling": -0.32}, "below_the_conduction_band_eV": {"HSE06": 1.94, "screened hybrid": 2.46, "r²SCAN+rVV10": 1.81, "rev-vdW-DF2": 1.59, "r²SCAN+rVV10 with spin–orbit coupling": 1.81}, "notes_on_the_results": {"caution": ["In HSE06 and the screened hybrid the perfect sheet's own level for trapped holes is deeper than this one or within 0.2 eV of it, so in this step the defect holds them little better, if at all. At the charge +2 the same atoms were 1.3 eV lower as another defect, in r²SCAN+rVV10's rough search, which isn't counted. At the charge 0 the same atoms were 0.4 eV lower as another defect, in HSE06, which isn't counted."]}}], "agreement_of_the_methods": "HSE06, r²SCAN+rVV10 and rev-vdW-DF2 agree on the sign of the formation energy from the elements, and span 0.55 eV, or 14% of the largest. HSE06, screened hybrid, r²SCAN+rVV10 and rev-vdW-DF2 agree on its charge at mid-gap. From the vacuum, the 3 functionals' (+2/+1) levels span 0.17 eV, or 8% of HSE06's gap. From the vacuum, the 3 functionals' (+1/0) levels span 0.06 eV, or 3% of HSE06's gap. From the vacuum, the 4 functionals' (0/-2) levels span 0.10 eV, or 5% of HSE06's gap. From the vacuum, the 4 functionals' (+2/0) levels span 0.11 eV, or 5% of HSE06's gap.", "states": [{"charge": 2, "method": "HSE06", "net_spin_μB": 0, "structure": "One S lies 0.52 Å outwards and 1.07 Å sideways from a site of S, with 1 O at 1.58 Å, 1 S at 2.10 Å and 1 Zr at 2.61 Å. From it, that site's other neighbours are 2 Zr at 3.44 and 3.85 Å. One O lies 0.78 Å inwards and 0.10 Å sideways from a site of S, with 3 Zr at 2.05 and 2.12 (×2) Å. One O lies 0.84 Å sideways from a site of S, with 1 S at 1.58 Å and 1 Zr at 2.06 Å. Those two sites are 3.67 Å apart, in one plane of atoms. Of the host's atoms, these have drawn apart: S–Zr from 2.56 to 3.50 Å. The sheet bends by 0.3 Å across the cell.", "Bader_charges_e": ["S +0.71", "O -1.32", "O -1.31"], "one_electron_levels_in_the_gap_eV": {"HSE06": [], "r²SCAN+rVV10 with spin–orbit coupling": []}, "charge_correction_eV": 1.78, "nearest_atoms": ["S 1.30 1.57 1.75", "O -1.62 -2.00 0.50", "O 0.31 0.43 1.28", "Zr 0.11 -1.08 -0.11", "S 3.35 1.15 1.50", "Zr -3.34 -0.96 -0.17", "Zr -1.62 -4.01 -0.21", "Zr 2.24 2.44 -0.53", "Zr -1.80 2.40 -0.38", "S 2.03 -2.07 1.29", "S -3.51 -3.03 -1.66", "S -1.53 0.21 -1.61", "S 2.19 4.45 1.12", "S 0.30 -3.09 -1.66", "S 1.98 0.14 -1.54", "S -1.49 4.31 1.24", "S -3.27 1.21 1.26", "S -5.15 -1.93 1.32", "S 0.19 -5.07 1.29", "S -3.38 -5.06 1.29", "S 0.23 3.36 -1.64"], "next_states_found": [{"higher_by_eV": {"HSE06": 0.02}, "net_spin_μB": 0, "structure": "One S lies 0.87 Å outwards and 1.26 Å sideways from a site of S, with 1 O at 1.64 Å, 1 S at 2.08 Å and 1 Zr at 2.58 Å. From it, that site's other neighbours are 2 Zr at 3.62 and 4.35 Å. One O lies 0.42 Å inwards and 0.53 Å sideways from a site of S, with 1 S at 1.64 Å and 2 Zr at 2.29 Å. One O lies 0.85 Å inwards and 0.05 Å sideways from a site of S, with 3 Zr at 2.10 (×2) and 2.12 Å. Those two sites are 3.68 Å apart, in one plane of atoms. Of the host's atoms, these have drawn apart: S–Zr from 2.56 to 3.41 Å. The sheet bends by 0.3 Å across the cell."}, {"higher_by_eV": {"HSE06": 0.12}, "net_spin_μB": 0, "structure": "One S lies 0.62 Å outwards and 1.34 Å sideways from a site of S, with 1 S at 2.07 Å and 2 Zr at 2.53 and 2.89 Å. From it, that site's other neighbours are 1 Zr at 4.24 Å. One O lies 0.70 Å inwards and 0.13 Å sideways from a site of S, with 3 Zr at 2.09, 2.12 and 2.14 Å. One O lies 1.47 Å inwards and 0.85 Å sideways from a site of S, with 1 S at 1.74 Å and 3 Zr at 2.09, 2.13 and 2.82 Å. Those two sites are 3.56 Å apart. Of the host's atoms, these have drawn apart: S–Zr from 2.56 to 3.26 Å. The sheet bends by 0.2 Å across the cell."}]}, {"charge": 1, "method": "HSE06", "net_spin_μB": 1, "structure": "One O lies 0.83 Å inwards and 0.07 Å sideways from a site of S, with 3 Zr at 2.06 and 2.12 (×2) Å. One O lies 1.13 Å from the sheet's middle plane, with 1 S at 1.61 Å and 2 Zr at 2.24 and 2.33 Å. Of the host's atoms, these have drawn apart: S–Zr from 2.56 to 3.32 Å and S–Zr from 2.56 to 3.37 Å. The sheet bends by 0.2 Å across the cell.", "largest_moments_μB": ["S 0.64", "O 0.14", "S 0.06"], "Bader_charges_e": ["O -1.32", "O -1.31"], "one_electron_levels_in_the_gap_eV": {"HSE06": ["1.26: down, empty, 77% on S, 12% on O, 11% on Zr"], "r²SCAN+rVV10 with spin–orbit coupling": ["0.55: empty"]}, "charge_correction_eV": 0.46, "nearest_atoms": ["O -0.67 -1.38 0.44", "O 0.67 1.38 0.98", "S 1.89 2.11 1.75", "Zr 1.02 -0.44 -0.26", "Zr -0.67 -3.40 -0.19", "Zr -2.42 -0.39 -0.24", "Zr -0.72 2.84 -0.17", "S -2.56 -2.49 -1.69", "S 1.27 -2.49 -1.66", "S -0.68 0.82 -1.72", "S -2.44 1.70 1.28", "Zr 3.25 3.01 -0.34", "S 2.97 0.80 -1.51", "S 2.88 -1.26 1.28", "S 1.13 -4.44 1.33", "S 1.21 3.92 -1.48", "S -2.43 -4.45 1.30", "S -4.22 -1.36 1.27", "S -0.56 4.87 1.37"], "next_states_found": [{"higher_by_eV": {"HSE06": 1.15}, "net_spin_μB": 1, "structure": "One S lies 0.52 Å outwards and 1.07 Å sideways from a site of S, with 1 O at 1.58 Å, 1 S at 2.11 Å and 1 Zr at 2.61 Å. From it, that site's other neighbours are 2 Zr at 3.44 and 3.85 Å. One O lies 0.77 Å inwards and 0.10 Å sideways from a site of S, with 3 Zr at 2.05, 2.12 and 2.14 Å. One O lies 0.06 Å outwards and 0.86 Å sideways from a site of S, with 1 S at 1.58 Å and 1 Zr at 2.06 Å. Those two sites are 3.68 Å apart, in one plane of atoms. Of the host's atoms, these have drawn apart: S–Zr from 2.56 to 3.49 Å. The sheet bends by 0.2 Å across the cell."}, {"higher_by_eV": {"HSE06": 1.27}, "net_spin_μB": 1, "structure": "One S lies 0.62 Å outwards and 1.32 Å sideways from a site of S, with 1 S at 2.07 Å and 2 Zr at 2.53 and 2.90 Å. From it, that site's other neighbours are 1 Zr at 4.23 Å. One O lies 0.70 Å inwards and 0.13 Å sideways from a site of S, with 3 Zr at 2.10 and 2.13 (×2) Å. One O lies 1.48 Å inwards and 0.86 Å sideways from a site of S, with 1 S at 1.74 Å and 3 Zr at 2.09, 2.13 and 2.83 Å. Those two sites are 3.56 Å apart. Of the host's atoms, these have drawn apart: S–Zr from 2.56 to 3.28 Å. The sheet bends by 0.2 Å across the cell."}]}, {"charge": 0, "method": "HSE06", "net_spin_μB": 0, "structure": "One O lies 0.85 Å inwards from a site of S, with 3 Zr at 2.10 Å. One O lies 0.70 Å from the sheet's middle plane, with 1 S at 1.70 Å and 3 Zr at 2.23 Å. Of the host's atoms, these have drawn apart: S–Zr from 2.56 to 3.80 Å. The sheet bends by 0.3 Å across the cell.", "Bader_charges_e": ["O -1.32", "O -1.27"], "one_electron_levels_in_the_gap_eV": {"HSE06": [], "r²SCAN+rVV10 with spin–orbit coupling": []}, "nearest_atoms": ["O -1.06 0.61 0.37", "O 1.06 -0.61 -0.84", "S 0.32 -0.19 -2.31", "Zr -2.81 1.62 -0.18", "Zr -0.99 -1.36 -0.37", "Zr 0.68 1.54 -0.37", "Zr 2.70 -1.56 0.32", "S 2.50 0.73 1.41", "S 0.62 -2.52 1.41", "S -3.05 -0.45 -1.69", "S -1.13 2.87 -1.69", "S 2.67 -3.55 -1.31", "S 4.40 -0.54 -1.31", "S 0.74 3.62 1.20", "S -2.77 -2.45 1.20", "S -2.86 3.70 1.31", "S -4.63 0.62 1.31", "S 2.66 2.66 -1.58", "S -0.97 -3.63 -1.58"], "next_states_found": [{"higher_by_eV": {"HSE06": 0.07}, "net_spin_μB": 0, "structure": "One O lies 1.17 Å from the sheet's middle plane, with 1 S at 1.68 Å and 2 Zr at 2.10 and 2.18 Å. One O lies 0.84 Å inwards and 0.10 Å sideways from a site of S, with 3 Zr at 2.07 and 2.10 (×2) Å. Of the host's atoms, these have drawn apart: S–Zr from 2.56 to 3.56 Å. The sheet bends by 0.1 Å across the cell."}, {"higher_by_eV": {"HSE06": 3.62}, "net_spin_μB": 2, "structure": "One O lies 0.73 Å inwards and 0.37 Å sideways from a site of S, with 3 Zr at 2.00 (×2) and 2.28 Å. One O lies 1.11 Å beyond the sheet's outer plane of atoms, leaning from its nearest atom, with 1 Zr at 1.73 Å. Of the host's atoms, these have drawn apart: S–Zr from 2.56 to 3.14 Å. The sheet bends by 0.3 Å across the cell."}]}, {"charge": -2, "method": "HSE06", "net_spin_μB": 0, "structure": "One O lies 0.74 Å inwards and 0.37 Å sideways from a site of S, with 3 Zr at 2.01 (×2) and 2.26 Å. One O lies 1.15 Å beyond the sheet's outer plane of atoms, leaning from its nearest atom, with 1 Zr at 1.74 Å. Of the host's atoms, these have drawn apart: S–Zr from 2.56 to 3.24 Å. The sheet bends by 0.3 Å across the cell.", "Bader_charges_e": ["O -1.29", "O -1.02"], "one_electron_levels_in_the_gap_eV": {"HSE06": [], "r²SCAN+rVV10 with spin–orbit coupling": []}, "charge_correction_eV": 1.9, "nearest_atoms": ["O -0.78 -0.46 0.82", "O 0.78 0.46 2.80", "Zr 1.16 0.67 1.11", "Zr -0.49 -2.26 0.00", "Zr -2.21 0.70 0.01", "S -2.38 -1.38 -1.55", "S 1.38 3.23 1.73", "S 3.49 -0.42 1.73", "S -0.33 1.85 -1.15", "S 1.43 -1.21 -1.16", "S -2.34 -3.46 1.40", "S -4.16 -0.30 1.40", "S 1.28 -3.46 1.48", "S -2.36 2.84 1.49"]}], "lowest_neutral_shapes_of_the_search": [{"method": "r²SCAN+rVV10, roughly, in the small cell", "above_the_lowest_eV": 0.0, "net_spin_μB": 0, "structure": "One O lies 0.83 Å inwards from a site of S, with 3 Zr at 2.10 and 2.12 (×2) Å. One O lies 0.66 Å from the sheet's middle plane, with 1 S at 1.71 Å and 3 Zr at 2.23 Å. Of the host's atoms, these have drawn apart: S–Zr from 2.57 to 3.80 Å. The sheet bends by 0.2 Å across the cell."}, {"method": "r²SCAN+rVV10, roughly, in the small cell", "above_the_lowest_eV": 0.12, "net_spin_μB": 0, "structure": "One O lies 1.17 Å from the sheet's middle plane, with 1 S at 1.70 Å and 2 Zr at 2.11 and 2.19 Å. One O lies 0.80 Å inwards and 0.09 Å sideways from a site of S, with 3 Zr at 2.09 (×2) and 2.13 Å. Of the host's atoms, these have drawn apart: S–Zr from 2.57 to 3.57 Å."}, {"method": "r²SCAN+rVV10, roughly, in the small cell", "above_the_lowest_eV": 0.17, "net_spin_μB": 0, "structure": "One O lies 0.67 Å from the sheet's middle plane, with 1 S at 1.71 Å and 3 Zr at 2.22, 2.24 and 2.34 Å. One O lies 0.89 Å inwards and 0.05 Å sideways from a site of S, with 3 Zr at 2.10 (×2) and 2.13 Å. Of the host's atoms, these have drawn apart: S–Zr from 2.57 to 3.83 Å. The sheet bends by 0.2 Å across the cell."}, {"method": "r²SCAN+rVV10, roughly, in the small cell", "above_the_lowest_eV": 0.26, "net_spin_μB": 0, "structure": "One O lies 0.81 Å from the sheet's middle plane, with 1 S at 1.71 Å and 3 Zr at 2.19 (×2) and 2.35 Å. One O lies 0.75 Å inwards from a site of S, with 3 Zr at 2.07, 2.13 and 2.21 Å. Of the host's atoms, these have drawn apart: S–Zr from 2.57 to 3.78 Å."}], "the_same_neutral_atoms_as_another_defect": {"lower_by_eV": {"HSE06": 0.42, "r²SCAN+rVV10": 0.39}, "method": "HSE06", "net_spin_μB": 0, "structure": "One S lies 1.22 Å beyond the sheet's outer plane of atoms, with 1 S at 2.04 Å and 1 Zr at 2.50 Å. One O lies 0.78 Å inwards and 0.21 Å sideways from a site of S, with 3 Zr at 2.08 (×2) and 2.15 Å. One O lies 0.82 Å inwards from a site of S, with 3 Zr at 2.10 (×2) and 2.14 Å. Those two sites are 3.67 Å apart, in one plane of atoms. The sheet bends by 0.2 Å across the cell."}, "run_times": ["r²SCAN+rVV10 single point in our DFT code (36 atoms): 11 s on 4 vCPUs (AMD EPYC).", "r²SCAN+rVV10 rough relaxations of the search, up to eight in turn, in our DFT code, 14 runs (37 atoms): 119 to 876 s each on 4 vCPUs (AMD EPYC, Intel Xeon).", "relaxations with a learned potential, and not DFT (37 atoms): 13 s on one shared H100.", "relaxations with the learned potential PET-MAD, and not DFT (37 atoms): 84 s on 16 vCPUs (Intel Xeon).", "r²SCAN+rVV10 single point in our DFT code, 6 runs (108 to 109 atoms): 40 to 137 s each on 16 vCPUs (AMD EPYC, Intel Xeon).", "r²SCAN+rVV10 relaxation in our DFT code, 14 runs (109 atoms): 81 to 297 s each on 16 vCPUs (AMD EPYC, Intel Xeon).", "HSE06 single point in our DFT code (108 atoms): 15 s on one H200.", "HSE06 relaxation in our DFT code, 18 runs (109 atoms): 13 to 46 s each on one H100.", "r²SCAN+rVV10 search for a lower electronic state in our DFT code, 6 runs (109 atoms): 149 to 450 s each on 16 vCPUs (AMD EPYC, Intel Xeon).", "HSE06 search for a lower electronic state in our DFT code, 7 runs (109 atoms): 39 to 62 s each on one H100.", "screened hybrid single point in our DFT code (108 atoms): 37 s on one H200.", "screened hybrid single point with a search for a lower electronic state in our DFT code, 4 runs (109 atoms): 48 to 114 s each on one H100.", "rev-vdW-DF2 single point in our DFT code (108 atoms): 35 s on 16 vCPUs (AMD EPYC).", "rev-vdW-DF2 relaxation with a search for a lower electronic state in our DFT code, 4 runs (109 atoms): 124 to 429 s each on 16 vCPUs (AMD EPYC, Intel Xeon).", "r²SCAN+rVV10 spin–orbit single point in our DFT code (108 atoms): 15 s on one H200.", "r²SCAN+rVV10 spin–orbit single point with a search for a lower electronic state in our DFT code, 4 runs (109 atoms): 19 to 37 s each on one H100."]}